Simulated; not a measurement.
{"fragment": "Ti(CH3NCH2)(N(CH3)2)", "formula": "TiC4H11N2", "face": "TiN(100)", "about": "Part of a network of reactions for the thermal atomic layer deposition of TiN on itself. The slab was cut from the crystal at rev-vdW-DF2's lattice (a = 4.230 Å), and is 6.4 Å thick, with its lowest 50% of atoms held and N and Ti outermost. In rev-vdW-DF2 it had the lowest surface energy of 6 endings with the film's own formula, of 6 low-index faces that aren't polar, each in its smallest cell. In rev-vdW-DF2's tests of this slab with Cl, CO and an adatom, a finer k-mesh than the energies' moved an energy of adsorption by up to 0.03 eV (1.4%), a wider cell (where the site was the same) by 0.010 eV (0.5%), and more held layers by 0.12 eV (6.2%), where the percentages are of those energies' mean size. Its low work function can bring the program's warning of density in the vacuum, but 7.5 Å more vacuum moved the energies of NH₃, NH₂ and Br by under 0.001 eV (0.1% of their binding). Vibrations are taken on a rigid slab, so by the reduced mass the stretch of a bond to one of its N, other than H's, can be a quarter or more too low.", "method": "Plane-wave PAW DFT. rev-vdW-DF2 made the structures and vibrations, from starts that learned potentials proposed, and r²SCAN+rVV10, optB88-vdW and RPBE are single points on those structures. optB88-vdW is close kin to rev-vdW-DF2, so their agreement shows little, and RPBE has no dispersion, so it binds large fragments too weakly. A star marks what is adsorbed. Each fragment is alone in its cell on a clean face, where a film that grows is crowded and rough. Energies are electronic, with no zero-point energy unless they say so. The slab is Ti48N48, with its lowest 48 atoms held, in a cell of 1.07 nm² by 25 Å, with a dipole correction. Its k-mesh is 2×2 shifted for structures and 3×3 for energies, which are extrapolated from a Gaussian smearing of 0.2 eV. Each energy had a search for lower electronic states. rev-vdW-DF2's also tested for a magnet, and the other methods have spin only where it found one. Free molecules and solids were relaxed in rev-vdW-DF2 too, in cells and meshes of their own, and each method has one cutoff for them and the slab. Atoms count as bonded within 1.22 times the sum of their covalent radii plus 0.1 Å, and hollows of different stacking aren't told apart. Wavenumbers are with the slab held still, so by the reduced mass the stretch of a bond to one of its atoms is too low, by up to about half where that atom is much the lighter.", "search": "The learned potential PET-MAD relaxed 112 starts, which were made by docking it at random sites. It then tried 96 changes to the lowest. Another learned potential relaxed 144 more starts. DFT relaxed 3 of the proposed structures.", "known_errors": ["Against 9 binding energies of H, O and small molecules on Ru, Rh and Ir, derived from measurements, the mean absolute error was 0.33 eV (29% of the mean size) in rev-vdW-DF2, 0.49 (43%) in r²SCAN+rVV10, 0.33 (29%) in optB88-vdW and 0.29 (25%) in RPBE. In rev-vdW-DF2, all of them were too strong. RPBE's error is mostly that of NH₃ and two alkanes, which it binds too weakly or not at all. In rev-vdW-DF2, 7 differences between them of over 0.2 eV (0.61 on average) were 25% off, and 100% had the right sign. So rev-vdW-DF2 missed our pass mark (0.2 eV and 25%, with differences under 50% off and 85% right in sign). Trends between faces are barely tested. No measured case had a halogen, a precursor or a large ligand, or was on Mo or a compound.", "In all 26 whole reactions that were checked against tabulated enthalpies (of metal halides, carbonyls and RuO₄), all four methods put the way from the gaseous precursor to the film too far uphill, by a mean 1.6 to 1.9 eV a molecule (47% to 57% of the mean size). Their spread doesn't show this error, and how it's shared among the steps is unknown.", "A random 75 early fragments were searched again, about three times as hard and from another seed. In rev-vdW-DF2 that found a state over 0.1 eV lower (3% of a mean formation energy) in 6 of them, by at most 0.8 eV. The larger ones among them had had about 50 to 65 starts on PET-MAD, where later ones have 112."], "formation_energy_eV": {"reaction": "Ti(solid) + 4 CH4(g) + 2 NH3(g) → Ti(CH3NCH2)(N(CH3)2)* + 5.5 H2(g)", "rev-vdW-DF2": 2.15, "r²SCAN+rVV10": 2.25, "optB88-vdW": 1.82, "RPBE": 4.56, "range": "2.74 eV, 102% of their mean size (0.43 eV without RPBE)", "signs": "agree"}, "in_rev-vdW-DF2": {"bonded": "Ti to 1 N and 4 Ti; N to 1 Ti (×2)", "bonds_to_the_slab_Å": {"Ti1–N(s)": [1.94], "Ti1–Ti(s)": [2.88, 2.91, 2.95, 3.15], "N5–Ti(s)": [2.18], "N14–Ti(s)": [2.33]}, "own_bonds_Å": {"Ti1–C2": 2.12, "Ti1–N5": 2.04, "C2–N5": 1.44, "N5–C6": 1.46, "Ti1–N14": 2.04, "C10–N14": 1.46, "Ti1–C15": 2.56, "N14–C15": 1.46}, "bader_charge_e": -0.17, "bader_charges_e": {"Ti1": 1.44, "C2": -0.05, "N5": -1.19, "C6": 0.33, "C10": 0.33, "N14": -1.18, "C15": 0.28}, "work_function_eV": {"clean": 3.17, "with_it": 3.05}, "d_band_centre_of_the_bonded_atoms_when_clean_eV": 0.79, "moment_of_the_cell_μB": 0.91, "largest_move_of_a_slab_atom_Å": 0.17, "wavenumbers_cm-1": "81 86 98 98 132 167 183 199 208 226 237 250 272 287 327 374 407 471 490 519 578 851 887 957 1042 1052 1060 1090 1108 1137 1149 1163 1202 1364 1374 1381 1406 1417 1427 1430 1441 1449 1477 2715 2841 2859 2861 2885 2894 2904 2916 2962 2975 2998", "poses_and_their_eV_above_it_on_the_structures_mesh": [["Ti to 1 N and 4 Ti; N to 1 Ti (×2)", 0.0], ["Ti to 1 N and 4 Ti; N to 1 Ti (×2)", 0.14], ["Ti to 1 N and 4 Ti; C to 1 Ti; N to 1 Ti", 0.36]], "structure_Å": "Ti1 0.00 0.00 1.93; C2 -1.36 -1.35 2.85; H3 -1.40 -1.26 3.96; H4 -1.62 -2.36 2.51; N5 -2.01 -0.24 2.18; C6 -2.97 0.53 2.96; H7 -3.96 0.03 2.97; H8 -2.64 0.65 4.01; H9 -3.10 1.53 2.52; C10 2.51 1.86 2.88; H11 2.09 2.77 2.44; H12 2.35 1.89 3.97; H13 3.61 1.86 2.71; N14 1.88 0.68 2.28; C15 2.27 -0.54 2.99; H16 3.25 -0.95 2.66; H17 2.29 -0.40 4.08; H18 1.54 -1.37 2.76; Ti(s) 0.33 -2.01 -0.11; Ti(s) -0.52 2.33 -0.12; Ti(s) 2.07 0.60 -0.03; Ti(s) -2.22 -0.26 0.01; N(s) -0.08 0.16 0.00"}, "run_times": ["a search for a fragment's poses with the learned potential PET-MAD (114 atoms): 751 s on 16 vCPUs (AMD EPYC).", "relaxations with a learned potential, and not DFT (114 atoms): 42 s on one shared H100.", "rev-vdW-DF2 relaxation of a slab, 4 runs (96 to 114 atoms): 72 to 829 s each on 16 vCPUs (AMD EPYC, Intel Xeon).", "rev-vdW-DF2 single point on a slab, with a search for lower electronic states, 2 runs (96 atoms): 53 to 339 s each on 16 vCPUs (AMD EPYC, Intel Xeon).", "r²SCAN+rVV10 single point on a slab, with a search for lower electronic states (96 atoms): 141 s on 16 vCPUs (AMD EPYC).", "optB88-vdW single point on a slab, with a search for lower electronic states (96 atoms): 53 s on 16 vCPUs (AMD EPYC).", "RPBE single point on a slab, with a search for lower electronic states (96 atoms): 125 s on 16 vCPUs (Intel Xeon).", "rev-vdW-DF2 single point on a slab, with a search for lower electronic states (114 atoms): 234 s on 32 vCPUs (AMD EPYC).", "rev-vdW-DF2 force constants of an adsorbate by finite differences in the DFT code, 3 runs (114 atoms): 1,227 to 1,400 s each on 16 vCPUs (AMD EPYC, Intel Xeon).", "r²SCAN+rVV10 single point on a slab, with a search for lower electronic states (114 atoms): 313 s on 32 vCPUs (Intel Xeon).", "optB88-vdW single point on a slab, with a search for lower electronic states (114 atoms): 257 s on 32 vCPUs (Intel Xeon).", "RPBE single point on a slab, with a search for lower electronic states (114 atoms): 132 s on 32 vCPUs (AMD EPYC)."]}